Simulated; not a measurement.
{"material": "Pt₂Si on CdSe(0001)", "family": "semiconductors under one contact", "design": {"semiconductor": "CdSe", "face": "(0001)", "contact": "Pt2Si"}, "name": "Pt₂Si on CdSe(0001)", "semiconductor": "CdSe", "semiconductor_face": "(0001)", "contact": "Pt2Si", "contact_structure": "ThH₂ type", "contact_space_group": "I4/mmm", "spin": "none, so any magnetic order is left out", "terminating_element": null, "segregated_element": null, "method": "Periodic cells of alternating semiconductor and contact, each with two interfaces and its own orientation of the contact, which takes the strain. The learned potential PET-MAD chose each cell's endings and arrangement. Our DFT code then relaxed all but the semiconductor's middle in r²SCAN (PAW, 480 eV). A barrier joins r²SCAN's Fermi level to the bulk's HSE06 band edges through the electrostatic potential in that middle, with spin–orbit coupling in the valence edge. It is the named face's, and the interface energy is the mean of that face's and the opposite one's. The interface energy is against the bulk semiconductor and the strained contact, whose strain energy is the learned potential's, at the chemical potentials given, which are in the middle of any range that is left free, and against the pure element for any added atoms. That with no reservoir has each cell at the potentials that favour it least, of those that the two crystals allow. A relaxation has settled once its forces are under 0.12 eV/Å and the next step promises under 0.03 eV, or once they are under 0.35 eV/Å and two steps have gained under 0.03 eV.", "check_against_measurements": {"summary": "The calculated electron barriers were compared with 84 published values, for cleanly laid metals and a few silicides on 16 semiconductors, and their difference between two semiconductors under one contact was 0.42 eV off (root mean square), or 0.38 eV without two partly finished cases. Diamond, SiC, GaN and ZnO were then set aside, as their barriers had been 0.6 to 1.2 eV off in separate checks of changing the contact, and on the other eleven it was 0.30 eV off, against 0.58 eV for predicting none, with barriers that were 0.16 eV too low on average, and nearly 0.4 eV on ZnS, ZnTe and CdTe. The difference between two contacts on one III–V crystal was worse than predicting none, and so was that between two nitrides or other such compounds on Si or Ge. On Ge, counting a later comparison, six of the seven contacts that were calculated under 0.35 eV measure 0.49 to 0.60. The ordered alloys, InAs, GaSb, AlSb, AlP, BP, BAs, BeTe, CdSe, the polar faces of CdS, compound contacts on any of these but Si and Ge, hole barriers, interface energies and the effect of changing the face are unchecked.", "properties": {"electron barrier": {"bar": "missed, with an error in a change of 0.42 eV, against a bar of 0.40 and 1.50 for predicting no change, once two partly finished cases are counted", "least_change_taken_as_resolved": "0.45 eV"}}, "failed": {"a barrier's change between two contacts on one III–V crystal": "an error in a change of 0.22 eV, against a bar of 0.40 and 0.17 for predicting no change", "a barrier's change between two nitrides or other such compounds on Si or Ge": "an error in a change of 0.36 eV, against a bar of 0.40 and 0.26 for predicting no change"}}, "notes": ["on this polar face the barrier is rough, as the potential's slope in the semiconductor's middle is followed in a straight line to the face", "every interface is clean and at 0 K; the search lets the outer 3 to 4 Å of each crystal mix, which for a reactive metal can take up most or all of the contact, as that may be only 11 Å thick", "the search is short and can miss the lowest arrangement, and the barriers have no image lowering or band bending", "the k-mesh is shifted to leave out the zone's centre, so states at a band's very edge aren't sampled; a negative barrier means that the Fermi level lies in the band, and its size is rough", "VASP supplied the band edges' small steps from the k-mesh to the true extrema, and the spin–orbit shift", "the search could add or remove outer atoms, so the element that meets the contact needn't be the one that usually ends this face"], "caution": "Some of these results are doubtful; see the notes after them.", "electron_barrier_eV": 0.11, "hole_barrier_eV": 1.31, "hse06_band_gap_eV": 1.41, "interface_energy_J_per_m2": 1.2, "interface_energy_with_no_reservoir_J_per_m2": 1.34, "values_are": "means over the cells", "cells_without_a_result": 0, "barrier_standard_error_eV": 0.11, "barrier_standard_error_is": "from these cells' scatter", "chemical_potentials_against_the_elements_eV": {"Cd": -0.76, "Se": -0.76, "Pt": -0.58, "Si": -1.16}, "cells": [{"contact_face": "(101)", "contact_strains_percent": [6.4, -4.5], "area_angstrom2": 114.5, "formula": "Cd56Pt64Se56Si32", "electron_barrier_eV": 0.24, "hole_barrier_eV": 1.17, "interface_energy_J_per_m2": 1.18, "rough_electron_barrier_at_the_opposite_face_eV": 0.38, "k_mesh": [4, 2, 1], "largest_force_eV_per_angstrom": 0.076, "relaxation_settled": true, "thickest_mixed_layer_angstrom": 0.0, "contact_atoms": 96, "contact_atoms_over_3.6_angstrom_from_the_semiconductors": 65, "structure_from_the_learned_potential": {"lattice_angstrom": [[0.0, 7.528, 0.0], [-15.211, -3.764, 0.0], [5.839, -1.226, 41.551]], "species": ["Pt", "Pt", "Pt", "Pt", "Pt", "Pt", "Pt", "Pt", "Pt", "Pt", "Pt", "Pt", "Pt", "Pt", "Pt", "Pt", "Si", "Si", "Si", "Si", "Si", "Si", "Si", "Si", "Pt", "Pt", "Pt", "Pt", "Pt", "Pt", "Pt", "Pt", "Se", "Se", "Se", "Se", "Se", "Se", "Se", "Cd", "Cd", "Cd", "Cd", "Cd", "Cd", "Cd", "Se", "Se", "Se", "Se", "Se", "Se", "Se", "Cd", "Cd", "Cd", "Cd", "Cd", "Cd", "Cd", "Se", "Se", "Se", "Se", "Se", "Se", "Se", "Cd", "Cd", "Cd", "Cd", "Cd", "Cd", "Cd", "Se", "Se", "Se", "Se", "Se", "Se", "Se", "Cd", "Cd", "Cd", "Cd", "Cd", "Cd", "Cd", "Se", "Se", "Se", "Se", "Se", "Se", "Se", "Cd", "Cd", "Cd", "Cd", "Cd", "Cd", "Cd", "Se", "Se", "Se", "Se", "Se", "Se", "Se", "Cd", "Cd", "Cd", "Cd", "Cd", "Cd", "Cd", "Se", "Se", "Se", "Se", "Se", "Se", "Se", "Cd", "Cd", "Cd", "Cd", "Cd", "Cd", "Cd", "Se", "Se", "Se", "Se", "Se", "Se", "Se", "Cd", "Cd", "Cd", "Cd", "Cd", "Cd", "Cd", "Pt", "Pt", "Pt", "Pt", "Pt", "Pt", "Pt", "Pt", "Si", "Si", "Si", "Si", "Si", "Si", "Si", "Si", "Pt", "Pt", "Pt", "Pt", "Pt", "Pt", "Pt", "Pt", "Pt", "Pt", "Pt", "Pt", "Pt", "Pt", "Pt", "Pt", "Si", "Si", "Si", "Si", "Si", "Si", "Si", "Si", "Pt", "Pt", "Pt", "Pt", "Pt", "Pt", "Pt", "Pt", "Pt", "Pt", "Pt", "Pt", "Pt", "Pt", "Pt", "Pt", "Si", "Si", "Si", "Si", "Si", "Si", "Si", "Si"], "cartesian_positions_angstrom": [[-2.77, -0.138, -18.372], [-10.259, 3.664, -18.356], [-10.395, -0.124, -18.369], [-6.563, 5.552, -18.336], [-14.097, 1.8, -18.322], [-14.234, -1.983, -18.374], [-2.76, 3.65, -18.29], [-6.552, 1.793, -18.211], [-11.701, -2.079, -16.835], [-0.262, 3.707, -16.764], [-0.264, 7.408, -16.774], [-11.552, 1.851, -16.759], [-7.908, -0.184, -16.708], [-4.02, 5.565, -16.666], [-7.818, 3.782, -16.602], [-3.955, 1.701, -16.659], [-2.633, -0.115, -15.894], [-10.437, -0.129, -15.914], [-10.291, 3.736, -15.878], [-14.163, -2.058, -15.894], [-14.206, 1.84, -15.833], [-2.725, 3.666, -15.83], [-6.414, 5.577, -15.882], [-6.716, 1.746, -15.757], [-12.924, -0.096, -15.464], [-5.256, 3.579, -15.144], [-1.381, 1.799, -15.11], [-9.114, 1.762, -15.161], [-12.802, 3.659, -15.088], [-1.429, 5.535, -15.067], [-5.315, -0.047, -15.046], [-9.234, -1.904, -14.945], [-10.599, -1.424, -12.832], [-6.49, -1.079, -12.93], [-0.309, 2.4, -12.842], [-4.403, 2.643, -12.858], [-13.061, 2.637, -12.796], [-2.089, 6.158, -12.719], [-8.8, 2.474, -12.758], [-13.064, -0.114, -12.647], [-4.251, 0.071, -12.088], [-6.606, 3.855, -12.11], [-8.642, 0.05, -11.781], [-15.232, 3.764, -11.782], [-10.899, 3.711, -11.729], [-2.279, 3.748, -11.689], [-13.036, -0.036, -9.672], [-4.341, 0.036, -9.39], [-6.536, 3.811, -9.396], [-8.694, 0.0, -9.162], [0.026, 7.52, -9.16], [-10.898, 3.755, -9.121], [-2.171, 3.76, -9.091], [-15.081, -1.21, -8.432], [-10.977, -1.194, -8.434], [-13.048, 2.333, -8.435], [-6.473, -1.251, -8.415], [-8.649, 2.55, -8.411], [-2.212, 6.328, -8.408], [-4.419, 2.512, -8.417], [-15.211, -1.255, -5.757], [-10.865, -1.255, -5.757], [-13.038, 2.509, -5.757], [-6.519, -1.255, -5.757], [-8.692, 2.509, -5.757], [-2.173, 6.273, -5.757], [-4.346, 2.509, -5.757], [-13.038, 0.0, -4.877], [-8.692, 0.0, -4.877], [-10.865, 3.764, -4.877], [-4.346, 0.0, -4.877], [-6.519, 3.764, -4.877], [0.0, 0.0, -4.877], [-2.173, 3.764, -4.877], [-13.038, 0.0, -2.212], [-8.692, 0.0, -2.212], [-10.865, 3.764, -2.212], [-4.346, 0.0, -2.212], [-6.519, 3.764, -2.212], [0.0, 0.0, -2.212], [-2.173, 3.764, -2.212], [-15.211, -1.255, -1.332], [-10.865, -1.255, -1.332], [-13.038, 2.509, -1.332], [-6.519, -1.255, -1.332], [-8.692, 2.509, -1.332], [-2.173, 6.273, -1.332], [-4.346, 2.509, -1.332], [-15.211, -1.255, 1.332], [-10.865, -1.255, 1.332], [-13.038, 2.509, 1.332], [-6.519, -1.255, 1.332], [-8.692, 2.509, 1.332], [-2.173, 6.273, 1.332], [-4.346, 2.509, 1.332], [-13.038, 0.0, 2.212], [-8.692, 0.0, 2.212], [-10.865, 3.764, 2.212], [-4.346, 0.0, 2.212], [-6.519, 3.764, 2.212], [0.0, 0.0, 2.212], [-2.173, 3.764, 2.212], [-13.038, 0.0, 4.877], [-8.692, 0.0, 4.877], [-10.865, 3.764, 4.877], [-4.346, 0.0, 4.877], [-6.519, 3.764, 4.877], [0.0, 0.0, 4.877], [-2.173, 3.764, 4.877], [-15.211, -1.255, 5.757], [-10.865, -1.255, 5.757], [-13.038, 2.509, 5.757], [-6.519, -1.255, 5.757], [-8.692, 2.509, 5.757], [-2.173, 6.273, 5.757], [-4.346, 2.509, 5.757], [-15.19, -1.242, 8.42], [-10.896, -1.254, 8.44], [-13.029, 2.476, 8.423], [-6.511, -1.294, 8.414], [-8.68, 2.516, 8.433], [-2.172, 6.237, 8.415], [-4.357, 2.514, 8.421], [-15.205, -3.766, 9.208], [-8.681, -0.016, 9.234], [-4.344, -0.004, 9.233], [-2.169, 3.724, 9.306], [-10.872, 3.755, 9.3], [-6.512, 3.75, 9.368], [-13.05, 0.001, 9.393], [-0.016, 0.01, 11.859], [-8.646, -0.083, 11.881], [-4.348, -0.011, 11.885], [-10.902, 3.696, 11.956], [-2.138, 3.661, 11.974], [-6.486, 3.715, 12.103], [-13.089, -0.024, 12.148], [-2.172, 6.224, 12.667], [-8.705, 2.414, 12.787], [-10.822, -1.311, 12.774], [-13.133, 2.577, 12.925], [-6.482, -1.221, 12.926], [-4.274, 2.409, 12.998], [-0.037, 2.362, 13.139], [-13.724, 0.525, 15.002], [-6.086, 4.397, 15.032], [-2.234, 2.409, 15.128], [-13.676, -3.184, 15.154], [-6.036, 0.486, 15.189], [-9.852, 2.391, 15.29], [-9.882, -1.29, 15.357], [-2.219, 6.216, 15.396], [-8.431, 0.562, 15.622], [-8.56, 4.31, 15.659], [-0.86, 0.567, 15.665], [-0.925, 4.302, 15.702], [-4.647, 6.163, 15.708], [-12.343, -1.322, 15.745], [-12.428, 2.422, 15.765], [-4.871, 2.47, 15.804], [-7.29, 2.474, 16.634], [-14.883, 2.398, 16.676], [-11.214, 4.282, 16.699], [-3.56, 4.248, 16.681], [-14.937, -1.302, 16.678], [-7.351, -1.369, 16.682], [-3.597, 0.619, 16.678], [-11.275, 0.58, 16.703], [-8.688, 0.562, 18.172], [-1.072, 0.538, 18.185], [-4.875, 6.197, 18.216], [-8.698, 4.298, 18.214], [-1.054, 4.321, 18.247], [-12.519, -1.342, 18.266], [-12.507, 2.441, 18.313], [-4.877, 2.439, 18.299], [-14.969, -1.363, 19.118], [-14.939, 2.467, 19.128], [-3.519, 4.334, 19.11], [-7.353, 2.423, 19.075], [-11.177, 0.526, 19.107], [-3.528, 0.535, 19.093], [-7.368, -1.316, 19.101], [-11.155, 4.335, 19.126], [-13.582, -3.2, 19.984], [-13.648, 0.54, 19.948], [-2.179, 2.418, 19.908], [-5.994, 0.541, 19.913], [-9.781, -1.323, 19.901], [-2.151, 6.209, 19.917], [-6.01, 4.333, 19.892], [-9.831, 2.414, 19.882], [-14.853, -1.351, 21.586], [-14.822, 2.461, 21.597], [-3.364, 4.326, 21.54], [-7.248, 2.448, 21.508], [-11.055, 0.52, 21.534], [-3.406, 0.535, 21.536], [-7.198, -1.33, 21.56], [-10.992, 4.324, 21.57], [-2.049, 2.411, 22.404], [-2.048, 6.231, 22.392], [-5.834, 4.277, 22.31], [-9.675, 2.386, 22.328], [-13.506, 0.525, 22.403], [-5.849, 0.599, 22.358], [-9.64, -1.282, 22.358], [-13.481, -3.198, 22.444]]}, "structure_relaxed_in_r2scan": {"lattice_angstrom": [[0.0, 7.528, 0.0], [-15.211, -3.764, 0.0], [5.796, -1.231, 41.535]], "species": ["Pt", "Pt", "Pt", "Pt", "Pt", "Pt", "Pt", "Pt", "Pt", "Pt", "Pt", "Pt", "Pt", "Pt", "Pt", "Pt", "Si", "Si", "Si", "Si", "Si", "Si", "Si", "Si", "Pt", "Pt", "Pt", "Pt", "Pt", "Pt", "Pt", "Pt", "Se", "Se", "Se", "Se", "Se", "Se", "Se", "Cd", "Cd", "Cd", "Cd", "Cd", "Cd", "Cd", "Se", "Se", "Se", "Se", "Se", "Se", "Se", "Cd", "Cd", "Cd", "Cd", "Cd", "Cd", "Cd", "Se", "Se", "Se", "Se", "Se", "Se", "Se", "Cd", "Cd", "Cd", "Cd", "Cd", "Cd", "Cd", "Se", "Se", "Se", "Se", "Se", "Se", "Se", "Cd", "Cd", "Cd", "Cd", "Cd", "Cd", "Cd", "Se", "Se", "Se", "Se", "Se", "Se", "Se", "Cd", "Cd", "Cd", "Cd", "Cd", "Cd", "Cd", "Se", "Se", "Se", "Se", "Se", "Se", "Se", "Cd", "Cd", "Cd", "Cd", "Cd", "Cd", "Cd", "Se", "Se", "Se", "Se", "Se", "Se", "Se", "Cd", "Cd", "Cd", "Cd", "Cd", "Cd", "Cd", "Se", "Se", "Se", "Se", "Se", "Se", "Se", "Cd", "Cd", "Cd", "Cd", "Cd", "Cd", "Cd", "Pt", "Pt", "Pt", "Pt", "Pt", "Pt", "Pt", "Pt", "Si", "Si", "Si", "Si", "Si", "Si", "Si", "Si", "Pt", "Pt", "Pt", "Pt", "Pt", "Pt", "Pt", "Pt", "Pt", "Pt", "Pt", "Pt", "Pt", "Pt", "Pt", "Pt", "Si", "Si", "Si", "Si", "Si", "Si", "Si", "Si", "Pt", "Pt", "Pt", "Pt", "Pt", "Pt", "Pt", "Pt", "Pt", "Pt", "Pt", "Pt", "Pt", "Pt", "Pt", "Pt", "Si", "Si", "Si", "Si", "Si", "Si", "Si", "Si"], "cartesian_positions_angstrom": [[-2.736, -0.132, -18.342], [-10.249, 3.668, -18.347], [-10.356, -0.106, -18.333], [-6.527, 5.562, -18.332], [-14.081, 1.804, -18.323], [-14.193, -1.976, -18.368], [-2.742, 3.658, -18.284], [-6.537, 1.796, -18.221], [-11.68, -2.075, -16.811], [-0.269, 3.716, -16.772], [-0.262, 7.415, -16.768], [-11.557, 1.869, -16.745], [-7.881, -0.179, -16.689], [-4.013, 5.562, -16.653], [-7.798, 3.784, -16.608], [-3.986, 1.714, -16.678], [-2.698, -0.097, -15.829], [-10.462, -0.112, -15.856], [-10.281, 3.726, -15.851], [-14.217, -2.03, -15.88], [-14.232, 1.846, -15.812], [-2.76, 3.655, -15.793], [-6.413, 5.567, -15.871], [-6.696, 1.765, -15.753], [-12.944, -0.09, -15.502], [-5.251, 3.601, -15.116], [-1.429, 1.798, -15.128], [-9.107, 1.755, -15.169], [-12.869, 3.686, -15.122], [-1.462, 5.546, -15.106], [-5.314, -0.051, -15.039], [-9.222, -1.902, -14.97], [-10.566, -1.439, -12.826], [-6.462, -1.072, -12.87], [-0.32, 2.352, -12.826], [-4.444, 2.66, -12.785], [-13.054, 2.635, -12.81], [-2.077, 6.133, -12.717], [-8.8, 2.434, -12.743], [-13.065, -0.132, -12.696], [-4.217, 0.079, -12.076], [-6.647, 3.877, -12.079], [-8.628, 0.023, -11.739], [-15.217, 3.732, -11.753], [-10.898, 3.701, -11.729], [-2.275, 3.725, -11.682], [-13.037, -0.039, -9.663], [-4.337, 0.032, -9.372], [-6.541, 3.804, -9.37], [-8.698, -0.005, -9.129], [0.028, 7.51, -9.139], [-10.901, 3.75, -9.123], [-2.166, 3.753, -9.082], [-15.079, -1.214, -8.432], [-10.988, -1.201, -8.433], [-13.045, 2.323, -8.433], [-6.467, -1.253, -8.414], [-8.657, 2.55, -8.405], [-2.213, 6.32, -8.403], [-4.413, 2.509, -8.419], [-15.211, -1.255, -5.757], [-10.865, -1.255, -5.757], [-13.038, 2.509, -5.757], [-6.519, -1.255, -5.757], [-8.692, 2.509, -5.757], [-2.173, 6.273, -5.757], [-4.346, 2.509, -5.757], [-13.038, 0.0, -4.877], [-8.692, 0.0, -4.877], [-10.865, 3.764, -4.877], [-4.346, 0.0, -4.877], [-6.519, 3.764, -4.877], [0.0, 0.0, -4.877], [-2.173, 3.764, -4.877], [-13.038, 0.0, -2.212], [-8.692, 0.0, -2.212], [-10.865, 3.764, -2.212], [-4.346, 0.0, -2.212], [-6.519, 3.764, -2.212], [0.0, 0.0, -2.212], [-2.173, 3.764, -2.212], [-15.211, -1.255, -1.332], [-10.865, -1.255, -1.332], [-13.038, 2.509, -1.332], [-6.519, -1.255, -1.332], [-8.692, 2.509, -1.332], [-2.173, 6.273, -1.332], [-4.346, 2.509, -1.332], [-15.211, -1.255, 1.332], [-10.865, -1.255, 1.332], [-13.038, 2.509, 1.332], [-6.519, -1.255, 1.332], [-8.692, 2.509, 1.332], [-2.173, 6.273, 1.332], [-4.346, 2.509, 1.332], [-13.038, 0.0, 2.212], [-8.692, 0.0, 2.212], [-10.865, 3.764, 2.212], [-4.346, 0.0, 2.212], [-6.519, 3.764, 2.212], [0.0, 0.0, 2.212], [-2.173, 3.764, 2.212], [-13.038, 0.0, 4.877], [-8.692, 0.0, 4.877], [-10.865, 3.764, 4.877], [-4.346, 0.0, 4.877], [-6.519, 3.764, 4.877], [0.0, 0.0, 4.877], [-2.173, 3.764, 4.877], [-15.211, -1.255, 5.757], [-10.865, -1.255, 5.757], [-13.038, 2.509, 5.757], [-6.519, -1.255, 5.757], [-8.692, 2.509, 5.757], [-2.173, 6.273, 5.757], [-4.346, 2.509, 5.757], [-15.194, -1.244, 8.412], [-10.895, -1.25, 8.432], [-13.034, 2.478, 8.409], [-6.511, -1.291, 8.401], [-8.681, 2.516, 8.423], [-2.171, 6.224, 8.419], [-4.355, 2.511, 8.413], [-15.205, -3.765, 9.208], [-8.68, -0.016, 9.228], [-4.345, -0.006, 9.227], [-2.172, 3.705, 9.325], [-10.876, 3.755, 9.276], [-6.511, 3.753, 9.346], [-13.055, 0.003, 9.374], [-0.008, 0.01, 11.855], [-8.616, -0.075, 11.874], [-4.353, -0.019, 11.872], [-10.925, 3.7, 11.92], [-2.149, 3.653, 11.999], [-6.499, 3.719, 12.04], [-13.061, -0.028, 12.091], [-2.17, 6.233, 12.658], [-8.719, 2.43, 12.789], [-10.8, -1.308, 12.762], [-13.128, 2.552, 12.953], [-6.468, -1.252, 12.979], [-4.338, 2.398, 12.998], [0.01, 2.377, 13.138], [-13.74, 0.537, 15.024], [-6.063, 4.401, 15.102], [-2.218, 2.406, 15.06], [-13.703, -3.181, 15.147], [-6.061, 0.489, 15.181], [-9.874, 2.42, 15.264], [-9.894, -1.327, 15.35], [-2.238, 6.213, 15.367], [-8.508, 0.565, 15.702], [-8.535, 4.3, 15.688], [-0.903, 0.571, 15.738], [-0.961, 4.296, 15.753], [-4.662, 6.193, 15.761], [-12.392, -1.315, 15.807], [-12.456, 2.42, 15.821], [-4.901, 2.447, 15.862], [-7.312, 2.454, 16.648], [-14.916, 2.41, 16.675], [-11.23, 4.283, 16.699], [-3.539, 4.234, 16.658], [-14.944, -1.304, 16.672], [-7.368, -1.345, 16.686], [-3.546, 0.635, 16.681], [-11.236, 0.577, 16.693], [-8.663, 0.564, 18.223], [-1.023, 0.55, 18.237], [-4.841, 6.197, 18.226], [-8.686, 4.302, 18.222], [-1.055, 4.321, 18.25], [-12.492, -1.331, 18.286], [-12.503, 2.429, 18.314], [-4.859, 2.442, 18.315], [-14.962, -1.325, 19.146], [-14.943, 2.432, 19.146], [-3.516, 4.317, 19.114], [-7.347, 2.442, 19.101], [-11.164, 0.538, 19.124], [-3.53, 0.554, 19.122], [-7.372, -1.33, 19.123], [-11.162, 4.323, 19.13], [-13.613, -3.201, 19.954], [-13.628, 0.542, 19.96], [-2.174, 2.423, 19.921], [-6.005, 0.536, 19.905], [-9.797, -1.334, 19.899], [-2.182, 6.206, 19.901], [-5.996, 4.345, 19.898], [-9.824, 2.425, 19.884], [-14.81, -1.348, 21.616], [-14.801, 2.464, 21.606], [-3.35, 4.332, 21.563], [-7.204, 2.454, 21.534], [-11.018, 0.53, 21.556], [-3.371, 0.536, 21.565], [-7.175, -1.329, 21.58], [-11.008, 4.317, 21.57], [-2.048, 2.422, 22.414], [-2.043, 6.221, 22.39], [-5.82, 4.296, 22.323], [-9.658, 2.406, 22.327], [-13.495, 0.54, 22.407], [-5.844, 0.585, 22.352], [-9.646, -1.303, 22.345], [-13.468, -3.208, 22.417]]}}, {"contact_face": "(103)", "contact_strains_percent": [-1.6, -4.5], "area_angstrom2": 98.1, "formula": "Cd48Pt51Se43Si24", "electron_barrier_eV": 0.33, "hole_barrier_eV": 1.09, "interface_energy_J_per_m2": 1.32, "rough_electron_barrier_at_the_opposite_face_eV": -0.27, "k_mesh": [4, 2, 1], "largest_force_eV_per_angstrom": 0.058, "relaxation_settled": true, "thickest_mixed_layer_angstrom": 0.0, "contact_atoms": 75, "contact_atoms_over_3.6_angstrom_from_the_semiconductors": 48, "structure_from_the_learned_potential": {"lattice_angstrom": [[0.0, 7.528, 0.0], [-13.038, 0.0, 0.0], [3.913, -0.813, 38.722]], "species": ["Pt", "Pt", "Pt", "Pt", "Si", "Si", "Si", "Si", "Pt", "Pt", "Pt", "Pt", "Pt", "Pt", "Pt", "Pt", "Si", "Si", "Si", "Si", "Pt", "Pt", "Pt", "Pt", "Pt", "Cd", "Cd", "Se", "Cd", "Cd", "Cd", "Cd", "Se", "Se", "Se", "Se", "Se", "Se", "Cd", "Cd", "Cd", "Cd", "Cd", "Cd", "Se", "Se", "Se", "Se", "Se", "Se", "Cd", "Cd", "Cd", "Cd", "Cd", "Cd", "Se", "Se", "Se", "Se", "Se", "Se", "Cd", "Cd", "Cd", "Cd", "Cd", "Cd", "Se", "Se", "Se", "Se", "Se", "Se", "Cd", "Cd", "Cd", "Cd", "Cd", "Cd", "Se", "Se", "Se", "Se", "Se", "Se", "Cd", "Cd", "Cd", "Cd", "Cd", "Cd", "Se", "Se", "Se", "Se", "Se", "Se", "Cd", "Cd", "Cd", "Cd", "Cd", "Cd", "Se", "Se", "Se", "Se", "Se", "Se", "Cd", "Cd", "Cd", "Cd", "Cd", "Cd", "Pt", "Pt", "Pt", "Pt", "Pt", "Pt", "Si", "Si", "Si", "Si", "Pt", "Pt", "Pt", "Pt", "Pt", "Pt", "Pt", "Pt", "Si", "Si", "Si", "Si", "Pt", "Pt", "Pt", "Pt", "Pt", "Pt", "Pt", "Pt", "Si", "Si", "Si", "Si", "Pt", "Pt", "Pt", "Pt", "Pt", "Pt", "Pt", "Pt", "Si", "Si", "Si", "Si", "Pt", "Pt", "Pt", "Pt"], "cartesian_positions_angstrom": [[-12.349, 4.526, -16.435], [-12.315, 0.774, -16.386], [-5.794, 6.412, -16.321], [-5.792, 2.658, -16.371], [-9.969, 0.813, -15.857], [-3.454, 2.59, -15.824], [-3.437, 6.471, -15.786], [-10.01, 4.51, -15.748], [-7.581, 0.802, -15.569], [-1.056, 2.617, -15.524], [-1.033, 6.441, -15.484], [-7.56, 4.506, -15.442], [-2.77, 4.524, -14.564], [-9.222, 6.442, -14.542], [-9.323, 2.665, -14.345], [-2.743, 0.746, -14.292], [-0.408, 4.506, -14.263], [-6.878, 6.401, -14.139], [-0.362, 0.806, -14.162], [-6.902, 2.641, -14.144], [-11.16, 0.627, -13.634], [-11.21, 4.961, -13.619], [-4.591, 2.725, -13.59], [-4.605, 6.218, -13.517], [-6.438, 0.75, -12.866], [-8.988, 0.15, -12.0], [-10.783, 2.761, -11.945], [-0.112, 4.37, -11.949], [-5.994, 4.454, -11.92], [-3.038, 4.31, -11.855], [-3.897, 0.715, -11.752], [-12.439, 6.998, -11.67], [-6.586, 3.825, -9.415], [-8.694, 7.509, -9.373], [-10.818, 3.681, -9.38], [-2.276, 3.777, -9.34], [-4.309, 0.072, -9.227], [0.013, 7.503, -9.19], [-10.812, 6.209, -8.399], [-13.032, 2.554, -8.433], [-6.51, 6.29, -8.421], [-8.705, 2.465, -8.398], [-2.19, 6.249, -8.382], [-4.446, 2.598, -8.379], [-10.865, 6.273, -5.757], [-13.038, 2.509, -5.757], [-6.519, 6.273, -5.757], [-8.692, 2.509, -5.757], [-2.173, 6.273, -5.757], [-4.346, 2.509, -5.757], [-8.692, 7.528, -4.877], [-10.865, 3.764, -4.877], [-4.346, 7.528, -4.877], [-6.519, 3.764, -4.877], [0.0, 0.0, -4.877], [-2.173, 3.764, -4.877], [-8.692, 7.528, -2.212], [-10.865, 3.764, -2.212], [-4.346, 7.528, -2.212], [-6.519, 3.764, -2.212], [0.0, 0.0, -2.212], [-2.173, 3.764, -2.212], [-10.865, 6.273, -1.332], [-13.038, 2.509, -1.332], [-6.519, 6.273, -1.332], [-8.692, 2.509, -1.332], [-2.173, 6.273, -1.332], [-4.346, 2.509, -1.332], [-10.865, 6.273, 1.332], [-13.038, 2.509, 1.332], [-6.519, 6.273, 1.332], [-8.692, 2.509, 1.332], [-2.173, 6.273, 1.332], [-4.346, 2.509, 1.332], [-8.692, 7.528, 2.212], [-10.865, 3.764, 2.212], [-4.346, 7.528, 2.212], [-6.519, 3.764, 2.212], [0.0, 0.0, 2.212], [-2.173, 3.764, 2.212], [-8.692, 7.528, 4.877], [-10.865, 3.764, 4.877], [-4.346, 7.528, 4.877], [-6.519, 3.764, 4.877], [0.0, 0.0, 4.877], [-2.173, 3.764, 4.877], [-10.865, 6.273, 5.757], [-13.038, 2.509, 5.757], [-6.519, 6.273, 5.757], [-8.692, 2.509, 5.757], [-2.173, 6.273, 5.757], [-4.346, 2.509, 5.757], [-10.944, 6.248, 8.435], [-13.009, 2.471, 8.432], [-6.473, 6.228, 8.422], [-8.689, 2.497, 8.401], [-2.182, 6.377, 8.457], [-4.298, 2.482, 8.396], [-2.127, 3.822, 9.133], [-8.709, -0.055, 9.104], [-6.48, 3.697, 9.223], [-10.859, 3.742, 9.308], [-4.384, 0.038, 9.412], [-13.027, 7.528, 9.486], [-2.264, 3.981, 11.768], [-8.549, 7.431, 11.743], [-6.302, 3.529, 11.91], [-10.648, 3.624, 11.962], [-4.651, 0.033, 12.126], [-0.388, 0.332, 12.162], [-10.275, 6.006, 13.013], [-13.023, 3.509, 13.034], [-8.572, 2.209, 13.03], [-6.76, 5.817, 13.024], [-2.492, 6.273, 13.08], [-2.877, 1.924, 13.322], [-5.679, 1.826, 13.794], [-12.218, 7.475, 14.3], [-7.38, 3.784, 15.007], [-7.384, 7.477, 15.066], [-0.813, 1.987, 15.165], [-0.888, 5.401, 15.11], [-5.104, 0.206, 15.506], [-5.132, 3.471, 15.492], [-11.542, 1.872, 15.53], [-11.618, 5.559, 15.53], [-2.686, 7.503, 15.752], [-9.216, 5.605, 15.766], [-2.8, 3.674, 15.78], [-9.19, 1.853, 15.822], [-4.557, 5.616, 16.569], [-10.951, 7.475, 16.848], [-10.932, 3.733, 16.873], [-4.348, 1.82, 17.062], [-8.513, 3.753, 17.176], [-2.165, 5.581, 17.199], [-1.981, 1.876, 17.271], [-8.523, 7.457, 17.207], [-12.733, 5.595, 17.751], [-12.665, 1.848, 17.818], [-6.153, 7.483, 17.791], [-6.149, 3.723, 17.751], [-1.418, 3.738, 18.712], [-1.447, 7.474, 18.647], [-7.92, 5.592, 18.668], [-7.938, 1.85, 18.637], [-5.54, 5.592, 19.129], [-5.556, 1.858, 19.206], [-12.097, 7.454, 19.151], [-12.07, 3.752, 19.177], [-3.185, 5.6, 19.514], [-3.132, 1.846, 19.644], [-9.699, 7.48, 19.474], [-9.685, 3.726, 19.539], [-4.894, 3.736, 20.595], [-4.915, 7.476, 20.553], [-11.413, 5.613, 20.568], [-11.436, 1.828, 20.541], [-9.022, 5.631, 20.917], [-9.038, 1.813, 20.896], [-2.509, 7.451, 20.946], [-2.508, 3.757, 20.981], [-6.65, 5.592, 21.434], [-6.655, 1.858, 21.425], [-0.138, 7.47, 21.43], [-0.117, 3.735, 21.453]]}, "structure_relaxed_in_r2scan": {"lattice_angstrom": [[0.0, 7.528, 0.0], [-13.038, 0.0, 0.0], [3.862, -0.804, 38.726]], "species": ["Pt", "Pt", "Pt", "Pt", "Si", "Si", "Si", "Si", "Pt", "Pt", "Pt", "Pt", "Pt", "Pt", "Pt", "Pt", "Si", "Si", "Si", "Si", "Pt", "Pt", "Pt", "Pt", "Pt", "Cd", "Cd", "Se", "Cd", "Cd", "Cd", "Cd", "Se", "Se", "Se", "Se", "Se", "Se", "Cd", "Cd", "Cd", "Cd", "Cd", "Cd", "Se", "Se", "Se", "Se", "Se", "Se", "Cd", "Cd", "Cd", "Cd", "Cd", "Cd", "Se", "Se", "Se", "Se", "Se", "Se", "Cd", "Cd", "Cd", "Cd", "Cd", "Cd", "Se", "Se", "Se", "Se", "Se", "Se", "Cd", "Cd", "Cd", "Cd", "Cd", "Cd", "Se", "Se", "Se", "Se", "Se", "Se", "Cd", "Cd", "Cd", "Cd", "Cd", "Cd", "Se", "Se", "Se", "Se", "Se", "Se", "Cd", "Cd", "Cd", "Cd", "Cd", "Cd", "Se", "Se", "Se", "Se", "Se", "Se", "Cd", "Cd", "Cd", "Cd", "Cd", "Cd", "Pt", "Pt", "Pt", "Pt", "Pt", "Pt", "Si", "Si", "Si", "Si", "Pt", "Pt", "Pt", "Pt", "Pt", "Pt", "Pt", "Pt", "Si", "Si", "Si", "Si", "Pt", "Pt", "Pt", "Pt", "Pt", "Pt", "Pt", "Pt", "Si", "Si", "Si", "Si", "Pt", "Pt", "Pt", "Pt", "Pt", "Pt", "Pt", "Pt", "Si", "Si", "Si", "Si", "Pt", "Pt", "Pt", "Pt"], "cartesian_positions_angstrom": [[-12.347, 4.524, -16.449], [-12.314, 0.77, -16.408], [-5.774, 6.405, -16.325], [-5.79, 2.652, -16.361], [-9.966, 0.795, -15.849], [-3.446, 2.584, -15.837], [-3.423, 6.452, -15.82], [-10.006, 4.524, -15.755], [-7.582, 0.782, -15.551], [-1.054, 2.619, -15.536], [-1.027, 6.431, -15.486], [-7.556, 4.517, -15.451], [-2.792, 4.513, -14.574], [-9.243, 6.431, -14.512], [-9.347, 2.679, -14.38], [-2.772, 0.733, -14.328], [-0.422, 4.497, -14.264], [-6.868, 6.376, -14.136], [-0.39, 0.811, -14.179], [-6.938, 2.651, -14.14], [-11.188, 0.642, -13.66], [-11.23, 4.968, -13.604], [-4.601, 2.698, -13.616], [-4.582, 6.219, -13.524], [-6.455, 0.743, -12.904], [-9.013, 0.146, -12.013], [-10.791, 2.774, -11.976], [-0.146, 4.32, -11.927], [-5.992, 4.422, -11.955], [-3.042, 4.287, -11.865], [-3.963, 0.718, -11.761], [-12.378, 6.918, -11.679], [-6.581, 3.846, -9.409], [-8.686, 7.517, -9.362], [-10.81, 3.688, -9.373], [-2.284, 3.783, -9.315], [-4.285, 0.084, -9.216], [0.028, 7.513, -9.21], [-10.809, 6.208, -8.408], [-13.033, 2.564, -8.448], [-6.492, 6.311, -8.434], [-8.689, 2.478, -8.408], [-2.165, 6.26, -8.391], [-4.461, 2.601, -8.383], [-10.865, 6.273, -5.757], [-13.038, 2.509, -5.757], [-6.519, 6.273, -5.757], [-8.692, 2.509, -5.757], [-2.173, 6.273, -5.757], [-4.346, 2.509, -5.757], [-8.692, 7.528, -4.877], [-10.865, 3.764, -4.877], [-4.346, 7.528, -4.877], [-6.519, 3.764, -4.877], [0.0, 0.0, -4.877], [-2.173, 3.764, -4.877], [-8.692, 7.528, -2.212], [-10.865, 3.764, -2.212], [-4.346, 7.528, -2.212], [-6.519, 3.764, -2.212], [0.0, 0.0, -2.212], [-2.173, 3.764, -2.212], [-10.865, 6.273, -1.332], [-13.038, 2.509, -1.332], [-6.519, 6.273, -1.332], [-8.692, 2.509, -1.332], [-2.173, 6.273, -1.332], [-4.346, 2.509, -1.332], [-10.865, 6.273, 1.332], [-13.038, 2.509, 1.332], [-6.519, 6.273, 1.332], [-8.692, 2.509, 1.332], [-2.173, 6.273, 1.332], [-4.346, 2.509, 1.332], [-8.692, 7.528, 2.212], [-10.865, 3.764, 2.212], [-4.346, 7.528, 2.212], [-6.519, 3.764, 2.212], [0.0, 0.0, 2.212], [-2.173, 3.764, 2.212], [-8.692, 7.528, 4.877], [-10.865, 3.764, 4.877], [-4.346, 7.528, 4.877], [-6.519, 3.764, 4.877], [0.0, 0.0, 4.877], [-2.173, 3.764, 4.877], [-10.865, 6.273, 5.757], [-13.038, 2.509, 5.757], [-6.519, 6.273, 5.757], [-8.692, 2.509, 5.757], [-2.173, 6.273, 5.757], [-4.346, 2.509, 5.757], [-10.944, 6.249, 8.421], [-13.003, 2.457, 8.421], [-6.479, 6.225, 8.405], [-8.693, 2.502, 8.386], [-2.173, 6.366, 8.437], [-4.301, 2.477, 8.383], [-2.125, 3.81, 9.133], [-8.712, -0.052, 9.115], [-6.485, 3.695, 9.238], [-10.861, 3.745, 9.316], [-4.378, 0.02, 9.393], [-13.026, 7.515, 9.51], [-2.262, 3.946, 11.745], [-8.53, 7.448, 11.728], [-6.325, 3.521, 11.887], [-10.687, 3.641, 11.956], [-4.613, 0.033, 12.092], [-0.39, 0.276, 12.168], [-10.208, 6.001, 13.047], [-13.043, 3.593, 13.132], [-8.61, 2.225, 13.031], [-6.698, 5.822, 13.039], [-2.502, 6.218, 13.106], [-2.85, 1.899, 13.33], [-5.685, 1.809, 13.767], [-12.176, 7.481, 14.298], [-7.371, 3.794, 14.983], [-7.38, 7.473, 15.062], [-0.812, 1.956, 15.191], [-0.879, 5.461, 15.151], [-5.101, 0.244, 15.51], [-5.136, 3.428, 15.497], [-11.526, 1.894, 15.536], [-11.604, 5.553, 15.563], [-2.691, 7.512, 15.768], [-9.196, 5.608, 15.761], [-2.785, 3.681, 15.744], [-9.171, 1.858, 15.815], [-4.564, 5.61, 16.507], [-10.926, 7.485, 16.844], [-10.89, 3.736, 16.896], [-4.329, 1.836, 17.077], [-8.477, 3.745, 17.164], [-2.195, 5.58, 17.219], [-1.975, 1.873, 17.285], [-8.513, 7.475, 17.213], [-12.714, 5.599, 17.772], [-12.65, 1.849, 17.817], [-6.13, 7.484, 17.787], [-6.124, 3.732, 17.772], [-1.43, 3.742, 18.696], [-1.452, 7.475, 18.642], [-7.927, 5.599, 18.64], [-7.929, 1.853, 18.628], [-5.543, 5.605, 19.136], [-5.561, 1.851, 19.225], [-12.101, 7.462, 19.158], [-12.071, 3.75, 19.178], [-3.191, 5.609, 19.532], [-3.136, 1.844, 19.656], [-9.703, 7.484, 19.47], [-9.68, 3.728, 19.542], [-4.922, 3.743, 20.588], [-4.938, 7.476, 20.566], [-11.44, 5.614, 20.56], [-11.457, 1.832, 20.537], [-9.046, 5.633, 20.905], [-9.058, 1.818, 20.889], [-2.54, 7.457, 20.962], [-2.54, 3.757, 20.98], [-6.68, 5.598, 21.438], [-6.679, 1.862, 21.447], [-0.168, 7.478, 21.439], [-0.152, 3.727, 21.434]]}}, {"contact_face": "(103)", "contact_strains_percent": [-0.4, -5.7], "area_angstrom2": 98.1, "formula": "Cd48Pt55Se48Si27", "electron_barrier_eV": -0.02, "hole_barrier_eV": 1.43, "interface_energy_J_per_m2": 1.2, "rough_electron_barrier_at_the_opposite_face_eV": 0.32, "k_mesh": [4, 2, 1], "largest_force_eV_per_angstrom": 0.062, "relaxation_settled": true, "thickest_mixed_layer_angstrom": 0.0, "contact_atoms": 82, "contact_atoms_over_3.6_angstrom_from_the_semiconductors": 57, "structure_from_the_learned_potential": {"lattice_angstrom": [[-8.692, 0.0, 0.0], [2.173, -11.292, 0.0], [-2.996, 5.797, 41.22]], "species": ["Pt", "Pt", "Pt", "Pt", "Pt", "Pt", "Pt", "Pt", "Si", "Si", "Si", "Si", "Pt", "Pt", "Pt", "Pt", "Pt", "Pt", "Pt", "Pt", "Si", "Si", "Si", "Cd", "Se", "Se", "Se", "Se", "Se", "Se", "Cd", "Cd", "Cd", "Cd", "Cd", "Se", "Se", "Se", "Se", "Se", "Se", "Cd", "Cd", "Cd", "Cd", "Cd", "Cd", "Se", "Se", "Se", "Se", "Se", "Se", "Cd", "Cd", "Cd", "Cd", "Cd", "Cd", "Se", "Se", "Se", "Se", "Se", "Se", "Cd", "Cd", "Cd", "Cd", "Cd", "Cd", "Se", "Se", "Se", "Se", "Se", "Se", "Cd", "Cd", "Cd", "Cd", "Cd", "Cd", "Se", "Se", "Se", "Se", "Se", "Se", "Cd", "Cd", "Cd", "Cd", "Cd", "Cd", "Se", "Se", "Se", "Se", "Se", "Se", "Cd", "Cd", "Cd", "Cd", "Cd", "Cd", "Se", "Se", "Se", "Se", "Se", "Se", "Cd", "Cd", "Cd", "Cd", "Cd", "Cd", "Pt", "Pt", "Pt", "Pt", "Pt", "Pt", "Pt", "Si", "Si", "Si", "Si", "Pt", "Pt", "Pt", "Pt", "Pt", "Pt", "Pt", "Pt", "Si", "Si", "Si", "Si", "Pt", "Pt", "Pt", "Pt", "Pt", "Pt", "Pt", "Pt", "Si", "Si", "Si", "Si", "Pt", "Pt", "Pt", "Pt", "Pt", "Pt", "Pt", "Pt", "Si", "Si", "Si", "Si", "Pt", "Pt", "Pt", "Pt", "Pt", "Pt", "Pt", "Pt", "Si", "Si", "Si", "Si"], "cartesian_positions_angstrom": [[-2.495, -3.148, -17.961], [0.225, -6.021, -17.888], [-5.719, -8.819, -17.828], [-5.182, -0.39, -17.802], [0.115, -3.498, -16.947], [-2.56, -0.632, -16.917], [-5.831, -6.236, -16.875], [-3.127, -9.093, -16.79], [1.167, -7.784, -16.478], [-4.853, -10.672, -16.497], [-4.233, -2.248, -16.414], [-1.733, -4.934, -16.446], [0.03, -1.01, -15.962], [-5.962, -3.729, -15.998], [-0.542, -9.374, -15.963], [-3.39, -6.531, -15.829], [-5.961, -1.066, -15.221], [-0.533, -6.604, -15.211], [-6.519, -9.552, -15.174], [-2.344, -3.035, -15.013], [0.498, -11.171, -14.84], [-2.161, -8.222, -14.737], [-4.124, -4.576, -14.774], [-8.011, -3.181, -14.213], [-0.129, -5.402, -13.024], [-2.109, -1.046, -12.883], [-6.374, -8.843, -12.775], [-6.425, -1.441, -12.795], [-4.763, -4.787, -12.566], [-2.279, -8.738, -12.491], [-2.238, -4.121, -12.112], [-4.39, -0.074, -11.85], [-4.464, -7.291, -11.823], [0.19, -7.697, -11.739], [-8.381, 0.012, -11.785], [-2.165, -3.764, -9.448], [-2.198, -11.309, -9.24], [-6.537, -3.768, -9.555], [-4.354, -7.455, -9.205], [0.005, -7.502, -9.162], [2.198, -11.317, -9.198], [-6.496, -8.787, -8.393], [0.089, -4.876, -8.43], [-2.195, -8.78, -8.401], [-4.444, -4.854, -8.428], [-6.519, -1.447, -8.401], [-2.179, -1.306, -8.426], [-6.519, -8.782, -5.757], [0.0, -5.018, -5.757], [-2.173, -8.782, -5.757], [-4.346, -5.018, -5.757], [-6.519, -1.255, -5.757], [-2.173, -1.255, -5.757], [-4.346, -7.528, -4.877], [-6.519, -3.764, -4.877], [0.0, -7.528, -4.877], [-2.173, -3.764, -4.877], [-4.346, 0.0, -4.877], [0.0, 0.0, -4.877], [-4.346, -7.528, -2.212], [-6.519, -3.764, -2.212], [0.0, -7.528, -2.212], [-2.173, -3.764, -2.212], [-4.346, 0.0, -2.212], [0.0, 0.0, -2.212], [-6.519, -8.782, -1.332], [0.0, -5.018, -1.332], [-2.173, -8.782, -1.332], [-4.346, -5.018, -1.332], [-6.519, -1.255, -1.332], [-2.173, -1.255, -1.332], [-6.519, -8.782, 1.332], [0.0, -5.018, 1.332], [-2.173, -8.782, 1.332], [-4.346, -5.018, 1.332], [-6.519, -1.255, 1.332], [-2.173, -1.255, 1.332], [-4.346, -7.528, 2.212], [-6.519, -3.764, 2.212], [0.0, -7.528, 2.212], [-2.173, -3.764, 2.212], [-4.346, 0.0, 2.212], [0.0, 0.0, 2.212], [-4.346, -7.528, 4.877], [-6.519, -3.764, 4.877], [0.0, -7.528, 4.877], [-2.173, -3.764, 4.877], [-4.346, 0.0, 4.877], [0.0, 0.0, 4.877], [-6.519, -8.782, 5.757], [0.0, -5.018, 5.757], [-2.173, -8.782, 5.757], [-4.346, -5.018, 5.757], [-6.519, -1.255, 5.757], [-2.173, -1.255, 5.757], [-6.508, -8.754, 8.476], [0.024, -5.087, 8.465], [-2.221, -8.749, 8.423], [-4.352, -5.039, 8.419], [-6.523, -1.306, 8.409], [-2.19, -1.259, 8.408], [-0.001, -0.006, 9.114], [-6.501, -3.792, 9.302], [-4.378, 0.012, 9.19], [-0.039, -7.603, 9.36], [-2.153, -3.795, 9.202], [-4.341, -7.493, 9.432], [-8.316, -0.236, 11.872], [-2.185, -11.051, 11.808], [-6.657, -3.953, 11.987], [-2.395, -3.609, 11.828], [-4.389, -7.416, 12.073], [-0.164, -7.566, 12.14], [0.282, -10.346, 12.275], [-0.204, -3.01, 13.135], [-4.214, -2.014, 13.064], [-6.637, -6.429, 13.155], [-4.281, -9.83, 13.157], [-2.555, -5.891, 13.215], [-6.116, -3.477, 14.43], [-8.631, -0.456, 14.397], [-0.432, -8.781, 14.426], [-3.045, -3.589, 15.01], [-0.489, -6.124, 15.015], [-5.81, -0.604, 14.997], [-6.391, -8.973, 14.97], [0.62, -10.527, 15.658], [-7.474, -2.023, 15.778], [-2.127, -7.652, 15.707], [-4.798, -4.834, 15.82], [-3.267, -0.908, 15.906], [-0.529, -3.62, 15.954], [-3.824, -9.306, 15.899], [-6.563, -6.421, 15.932], [-3.966, -6.758, 16.964], [-1.247, -9.598, 16.949], [-0.697, -1.1, 17.02], [-6.686, -3.933, 17.126], [-2.453, -2.75, 17.236], [-2.993, -11.207, 17.218], [-5.737, -8.351, 17.184], [0.223, -5.53, 17.253], [1.286, -9.872, 17.966], [-6.849, -1.399, 18.052], [-1.442, -7.077, 17.978], [-4.136, -4.259, 18.069], [1.238, -7.256, 18.666], [-4.742, -10.064, 18.656], [-1.476, -4.464, 18.728], [-4.183, -1.637, 18.693], [-3.187, -6.033, 19.34], [-0.461, -8.84, 19.298], [-5.889, -3.171, 19.398], [0.07, -0.338, 19.338], [-4.945, -7.579, 19.666], [-2.216, -10.408, 19.607], [-7.646, -4.756, 19.691], [-1.666, -1.94, 19.657], [-5.052, -5.046, 20.746], [-2.32, -7.868, 20.643], [-7.764, -2.205, 20.726], [0.377, -10.687, 20.674], [-0.805, -3.773, 21.038], [-6.782, -6.62, 21.003], [-3.535, -0.966, 21.01], [-4.069, -9.434, 20.986], [-2.488, -5.349, 21.619], [0.214, -8.156, 21.579], [-5.23, -2.499, 21.674], [-5.768, -10.967, 21.61], [-2.567, -2.746, 22.418], [0.178, -5.546, 22.388], [-5.295, 0.115, 22.41], [-5.848, -8.376, 22.392], [-6.984, -1.431, 23.043], [-4.291, -4.289, 22.986], [1.139, -9.938, 22.974], [-1.51, -7.119, 22.961]]}, "structure_relaxed_in_r2scan": {"lattice_angstrom": [[-8.692, 0.0, 0.0], [2.173, -11.292, 0.0], [-2.966, 5.843, 41.229]], "species": ["Pt", "Pt", "Pt", "Pt", "Pt", "Pt", "Pt", "Pt", "Si", "Si", "Si", "Si", "Pt", "Pt", "Pt", "Pt", "Pt", "Pt", "Pt", "Pt", "Si", "Si", "Si", "Cd", "Se", "Se", "Se", "Se", "Se", "Se", "Cd", "Cd", "Cd", "Cd", "Cd", "Se", "Se", "Se", "Se", "Se", "Se", "Cd", "Cd", "Cd", "Cd", "Cd", "Cd", "Se", "Se", "Se", "Se", "Se", "Se", "Cd", "Cd", "Cd", "Cd", "Cd", "Cd", "Se", "Se", "Se", "Se", "Se", "Se", "Cd", "Cd", "Cd", "Cd", "Cd", "Cd", "Se", "Se", "Se", "Se", "Se", "Se", "Cd", "Cd", "Cd", "Cd", "Cd", "Cd", "Se", "Se", "Se", "Se", "Se", "Se", "Cd", "Cd", "Cd", "Cd", "Cd", "Cd", "Se", "Se", "Se", "Se", "Se", "Se", "Cd", "Cd", "Cd", "Cd", "Cd", "Cd", "Se", "Se", "Se", "Se", "Se", "Se", "Cd", "Cd", "Cd", "Cd", "Cd", "Cd", "Pt", "Pt", "Pt", "Pt", "Pt", "Pt", "Pt", "Si", "Si", "Si", "Si", "Pt", "Pt", "Pt", "Pt", "Pt", "Pt", "Pt", "Pt", "Si", "Si", "Si", "Si", "Pt", "Pt", "Pt", "Pt", "Pt", "Pt", "Pt", "Pt", "Si", "Si", "Si", "Si", "Pt", "Pt", "Pt", "Pt", "Pt", "Pt", "Pt", "Pt", "Si", "Si", "Si", "Si", "Pt", "Pt", "Pt", "Pt", "Pt", "Pt", "Pt", "Pt", "Si", "Si", "Si", "Si"], "cartesian_positions_angstrom": [[-2.5, -3.171, -17.952], [0.206, -6.038, -17.887], [-5.742, -8.843, -17.84], [-5.203, -0.406, -17.806], [0.136, -3.491, -16.981], [-2.566, -0.639, -16.942], [-5.836, -6.25, -16.93], [-3.145, -9.102, -16.82], [1.173, -7.769, -16.44], [-4.849, -10.671, -16.45], [-4.231, -2.248, -16.399], [-1.709, -4.892, -16.366], [0.013, -1.012, -15.982], [-5.933, -3.752, -16.04], [-0.55, -9.362, -15.984], [-3.366, -6.518, -15.905], [-5.982, -1.097, -15.218], [-0.523, -6.615, -15.208], [-6.517, -9.543, -15.186], [-2.339, -3.017, -14.967], [0.501, -11.153, -14.863], [-2.179, -8.2, -14.77], [-4.1, -4.598, -14.797], [-7.985, -3.202, -14.268], [-0.078, -5.395, -13.007], [-2.13, -0.977, -12.892], [-6.403, -8.848, -12.753], [-6.443, -1.44, -12.776], [-4.756, -4.803, -12.578], [-2.325, -8.73, -12.524], [-2.237, -4.113, -12.179], [-4.426, -0.062, -11.846], [-4.5, -7.285, -11.815], [0.138, -7.725, -11.752], [-8.399, 0.006, -11.779], [-2.162, -3.778, -9.472], [-2.195, -11.309, -9.227], [-6.53, -3.773, -9.527], [-4.356, -7.459, -9.191], [-0.003, -7.506, -9.165], [2.194, -11.322, -9.182], [-6.503, -8.784, -8.4], [0.075, -4.884, -8.441], [-2.199, -8.779, -8.406], [-4.425, -4.863, -8.436], [-6.517, -1.439, -8.41], [-2.18, -1.328, -8.439], [-6.519, -8.782, -5.757], [0.0, -5.018, -5.757], [-2.173, -8.782, -5.757], [-4.346, -5.018, -5.757], [-6.519, -1.255, -5.757], [-2.173, -1.255, -5.757], [-4.346, -7.528, -4.877], [-6.519, -3.764, -4.877], [0.0, -7.528, -4.877], [-2.173, -3.764, -4.877], [-4.346, 0.0, -4.877], [0.0, 0.0, -4.877], [-4.346, -7.528, -2.212], [-6.519, -3.764, -2.212], [0.0, -7.528, -2.212], [-2.173, -3.764, -2.212], [-4.346, 0.0, -2.212], [0.0, 0.0, -2.212], [-6.519, -8.782, -1.332], [0.0, -5.018, -1.332], [-2.173, -8.782, -1.332], [-4.346, -5.018, -1.332], [-6.519, -1.255, -1.332], [-2.173, -1.255, -1.332], [-6.519, -8.782, 1.332], [0.0, -5.018, 1.332], [-2.173, -8.782, 1.332], [-4.346, -5.018, 1.332], [-6.519, -1.255, 1.332], [-2.173, -1.255, 1.332], [-4.346, -7.528, 2.212], [-6.519, -3.764, 2.212], [0.0, -7.528, 2.212], [-2.173, -3.764, 2.212], [-4.346, 0.0, 2.212], [0.0, 0.0, 2.212], [-4.346, -7.528, 4.877], [-6.519, -3.764, 4.877], [0.0, -7.528, 4.877], [-2.173, -3.764, 4.877], [-4.346, 0.0, 4.877], [0.0, 0.0, 4.877], [-6.519, -8.782, 5.757], [0.0, -5.018, 5.757], [-2.173, -8.782, 5.757], [-4.346, -5.018, 5.757], [-6.519, -1.255, 5.757], [-2.173, -1.255, 5.757], [-6.506, -8.748, 8.458], [0.024, -5.096, 8.451], [-2.221, -8.749, 8.413], [-4.347, -5.039, 8.408], [-6.526, -1.303, 8.392], [-2.187, -1.262, 8.389], [-0.006, 0.001, 9.13], [-6.501, -3.792, 9.3], [-4.378, 0.003, 9.19], [-0.039, -7.612, 9.384], [-2.147, -3.799, 9.218], [-4.342, -7.495, 9.448], [-8.259, -0.242, 11.817], [-2.153, -11.03, 11.793], [-6.628, -3.981, 11.957], [-2.346, -3.566, 11.83], [-4.357, -7.397, 12.084], [-0.133, -7.601, 12.138], [0.342, -10.394, 12.35], [-0.139, -3.002, 13.148], [-4.23, -1.995, 13.045], [-6.636, -6.442, 13.172], [-4.271, -9.828, 13.176], [-2.557, -5.824, 13.283], [-6.087, -3.46, 14.42], [-8.616, -0.437, 14.368], [-0.449, -8.795, 14.42], [-3.099, -3.553, 15.013], [-0.494, -6.169, 15.059], [-5.837, -0.616, 15.024], [-6.426, -8.999, 15.013], [0.583, -10.567, 15.623], [-7.505, -2.054, 15.75], [-2.162, -7.671, 15.693], [-4.804, -4.857, 15.809], [-3.3, -0.91, 15.907], [-0.566, -3.655, 15.939], [-3.857, -9.318, 15.908], [-6.571, -6.441, 15.949], [-3.977, -6.77, 16.998], [-1.264, -9.605, 16.939], [-0.724, -1.122, 16.99], [-6.713, -3.945, 17.129], [-2.475, -2.756, 17.232], [-3.0, -11.203, 17.24], [-5.735, -8.358, 17.216], [0.222, -5.53, 17.271], [1.278, -9.885, 17.92], [-6.865, -1.405, 18.018], [-1.44, -7.076, 17.97], [-4.151, -4.26, 18.063], [1.237, -7.266, 18.697], [-4.75, -10.071, 18.692], [-1.484, -4.462, 18.751], [-4.198, -1.637, 18.716], [-3.203, -6.035, 19.325], [-0.465, -8.857, 19.266], [-5.911, -3.169, 19.388], [0.044, -0.353, 19.291], [-4.946, -7.588, 19.695], [-2.21, -10.408, 19.617], [-7.655, -4.765, 19.712], [-1.677, -1.946, 19.66], [-5.048, -5.03, 20.75], [-2.305, -7.848, 20.633], [-7.766, -2.189, 20.708], [0.382, -10.676, 20.657], [-0.795, -3.743, 21.065], [-6.76, -6.594, 21.047], [-3.525, -0.939, 21.032], [-4.03, -9.422, 21.009], [-2.479, -5.32, 21.595], [0.234, -8.135, 21.549], [-5.225, -2.473, 21.655], [-5.748, -10.941, 21.548], [-2.572, -2.725, 22.465], [0.173, -5.527, 22.435], [-5.296, 0.131, 22.477], [-5.83, -8.356, 22.42], [-7.004, -1.421, 22.996], [-4.298, -4.267, 22.985], [1.151, -9.934, 22.938], [-1.508, -7.101, 22.942]]}}, {"contact_face": "(211)", "contact_strains_percent": [6.1, -6.2], "area_angstrom2": 81.8, "formula": "Cd40Pt41Se40Si20", "electron_barrier_eV": -0.12, "hole_barrier_eV": 1.54, "interface_energy_J_per_m2": 1.12, "rough_electron_barrier_at_the_opposite_face_eV": 0.5, "k_mesh": [4, 4, 1], "largest_force_eV_per_angstrom": 0.083, "relaxation_settled": true, "thickest_mixed_layer_angstrom": 0.6, "contact_atoms": 61, "contact_atoms_over_3.6_angstrom_from_the_semiconductors": 40, "structure_from_the_learned_potential": {"lattice_angstrom": [[0.0, 7.528, 0.0], [-10.865, -3.764, 0.0], [-2.807, -2.987, 40.269]], "species": ["Pt", "Pt", "Pt", "Pt", "Pt", "Pt", "Si", "Si", "Si", "Pt", "Pt", "Pt", "Pt", "Pt", "Pt", "Si", "Si", "Cd", "Se", "Se", "Se", "Se", "Se", "Cd", "Cd", "Cd", "Cd", "Se", "Se", "Se", "Se", "Se", "Cd", "Cd", "Cd", "Cd", "Cd", "Se", "Se", "Se", "Se", "Se", "Cd", "Cd", "Cd", "Cd", "Cd", "Se", "Se", "Se", "Se", "Se", "Cd", "Cd", "Cd", "Cd", "Cd", "Se", "Se", "Se", "Se", "Se", "Cd", "Cd", "Cd", "Cd", "Cd", "Se", "Se", "Se", "Se", "Se", "Cd", "Cd", "Cd", "Cd", "Cd", "Se", "Se", "Se", "Se", "Se", "Cd", "Cd", "Cd", "Cd", "Cd", "Se", "Se", "Se", "Se", "Cd", "Se", "Cd", "Cd", "Cd", "Pt", "Pt", "Pt", "Cd", "Pt", "Pt", "Si", "Si", "Si", "Pt", "Pt", "Pt", "Pt", "Pt", "Pt", "Si", "Si", "Si", "Pt", "Pt", "Pt", "Pt", "Pt", "Pt", "Si", "Si", "Si", "Pt", "Pt", "Pt", "Pt", "Pt", "Pt", "Si", "Si", "Si", "Pt", "Pt", "Pt", "Pt", "Pt", "Pt", "Si", "Si", "Si"], "cartesian_positions_angstrom": [[-3.336, 2.34, -17.757], [-7.047, 0.981, -17.734], [-10.674, -0.328, -17.635], [-5.664, 3.41, -16.885], [-9.303, 2.06, -16.767], [-2.046, 4.627, -16.579], [-5.02, 1.082, -16.476], [-1.413, 2.181, -16.303], [-8.655, -0.352, -16.334], [-7.885, 4.76, -16.123], [-0.743, 7.183, -15.986], [-4.485, 5.862, -15.958], [-6.606, -0.154, -15.245], [-10.24, -1.713, -15.139], [-3.091, 0.968, -15.151], [-9.468, 3.53, -14.906], [-2.497, 6.212, -14.783], [-5.963, 4.018, -14.176], [-4.117, 2.264, -13.21], [-6.521, -1.112, -12.958], [-8.713, 2.728, -12.872], [-10.812, -1.273, -12.753], [-2.22, 6.112, -12.485], [-8.71, 0.109, -11.97], [-2.236, 3.504, -11.87], [-4.481, 0.063, -11.766], [0.025, 0.053, -11.701], [-8.651, 0.053, -9.318], [-6.509, 3.784, -9.611], [-2.204, 3.71, -9.248], [-4.384, 0.029, -9.175], [0.025, -0.016, -9.114], [-10.816, -1.2, -8.418], [-6.55, -1.406, -8.442], [-8.493, 2.583, -8.418], [-2.208, 6.244, -8.415], [-4.521, 2.61, -8.406], [-10.865, -1.255, -5.757], [-6.519, -1.255, -5.757], [-8.692, 2.509, -5.757], [-2.173, 6.273, -5.757], [-4.346, 2.509, -5.757], [-8.692, 0.0, -4.877], [-4.346, 0.0, -4.877], [-6.519, 3.764, -4.877], [0.0, 0.0, -4.877], [-2.173, 3.764, -4.877], [-8.692, 0.0, -2.212], [-4.346, 0.0, -2.212], [-6.519, 3.764, -2.212], [0.0, 0.0, -2.212], [-2.173, 3.764, -2.212], [-10.865, -1.255, -1.332], [-6.519, -1.255, -1.332], [-8.692, 2.509, -1.332], [-2.173, 6.273, -1.332], [-4.346, 2.509, -1.332], [-10.865, -1.255, 1.332], [-6.519, -1.255, 1.332], [-8.692, 2.509, 1.332], [-2.173, 6.273, 1.332], [-4.346, 2.509, 1.332], [-8.692, 0.0, 2.212], [-4.346, 0.0, 2.212], [-6.519, 3.764, 2.212], [0.0, 0.0, 2.212], [-2.173, 3.764, 2.212], [-8.692, 0.0, 4.877], [-4.346, 0.0, 4.877], [-6.519, 3.764, 4.877], [0.0, 0.0, 4.877], [-2.173, 3.764, 4.877], [-10.865, -1.255, 5.757], [-6.519, -1.255, 5.757], [-8.692, 2.509, 5.757], [-2.173, 6.273, 5.757], [-4.346, 2.509, 5.757], [-10.923, -1.262, 8.411], [-6.427, -1.353, 8.473], [-8.619, 2.514, 8.404], [-2.268, 6.274, 8.442], [-4.388, 2.515, 8.457], [-8.652, -0.071, 8.91], [-0.012, 7.434, 9.088], [-2.232, 3.766, 9.283], [-6.506, 3.701, 9.551], [-4.384, 0.08, 9.474], [-8.328, 0.423, 11.624], [-10.705, -3.41, 11.676], [-2.131, 4.165, 12.025], [-4.166, 0.076, 12.111], [-10.581, -0.856, 12.158], [-6.383, 3.647, 12.274], [-6.381, -1.252, 12.846], [-1.756, 6.679, 13.013], [-8.969, 2.906, 13.213], [-4.938, 1.815, 13.799], [-8.539, 0.188, 14.099], [-1.553, 3.171, 14.304], [-4.047, 4.449, 14.333], [0.023, 5.488, 14.994], [-6.914, 3.251, 15.03], [-6.601, 0.812, 15.286], [-2.961, 1.492, 15.072], [-10.293, -0.682, 15.423], [-5.944, -1.636, 15.669], [-9.51, -3.111, 15.686], [-2.342, -0.748, 15.69], [-1.023, 1.746, 16.591], [-4.574, 0.642, 16.598], [-8.236, -0.621, 16.681], [-0.268, 6.833, 16.92], [-7.549, 4.436, 16.981], [-3.997, 5.638, 16.973], [-6.881, 1.889, 17.479], [-10.565, 0.563, 17.555], [-3.313, 3.151, 17.208], [-1.998, 5.507, 18.283], [-5.541, 4.35, 18.306], [-9.168, 3.068, 18.323], [-1.394, 3.005, 18.704], [-4.812, 1.936, 18.694], [-8.528, 0.592, 18.794], [-4.275, -0.658, 19.106], [-7.863, -1.887, 19.121], [-0.688, 0.503, 19.058], [-10.187, -0.761, 20.042], [-2.913, 1.705, 20.111], [-6.48, 0.651, 20.034], [-9.516, -3.192, 20.395], [-2.274, -0.774, 20.418], [-5.862, -1.934, 20.441], [-1.655, 4.259, 20.83], [-5.203, 3.105, 20.874], [-8.83, 1.877, 20.868], [-7.488, 4.327, 21.724], [-0.277, 6.821, 21.677], [-3.87, 5.524, 21.754], [-6.807, 1.801, 22.221], [-10.503, 0.492, 22.127], [-3.259, 2.919, 22.224]]}, "structure_relaxed_in_r2scan": {"lattice_angstrom": [[0.0, 7.528, 0.0], [-10.865, -3.764, 0.0], [-2.819, -2.894, 40.247]], "species": ["Pt", "Pt", "Pt", "Pt", "Pt", "Pt", "Si", "Si", "Si", "Pt", "Pt", "Pt", "Pt", "Pt", "Pt", "Si", "Si", "Cd", "Se", "Se", "Se", "Se", "Se", "Cd", "Cd", "Cd", "Cd", "Se", "Se", "Se", "Se", "Se", "Cd", "Cd", "Cd", "Cd", "Cd", "Se", "Se", "Se", "Se", "Se", "Cd", "Cd", "Cd", "Cd", "Cd", "Se", "Se", "Se", "Se", "Se", "Cd", "Cd", "Cd", "Cd", "Cd", "Se", "Se", "Se", "Se", "Se", "Cd", "Cd", "Cd", "Cd", "Cd", "Se", "Se", "Se", "Se", "Se", "Cd", "Cd", "Cd", "Cd", "Cd", "Se", "Se", "Se", "Se", "Se", "Cd", "Cd", "Cd", "Cd", "Cd", "Se", "Se", "Se", "Se", "Cd", "Se", "Cd", "Cd", "Cd", "Pt", "Pt", "Pt", "Cd", "Pt", "Pt", "Si", "Si", "Si", "Pt", "Pt", "Pt", "Pt", "Pt", "Pt", "Si", "Si", "Si", "Pt", "Pt", "Pt", "Pt", "Pt", "Pt", "Si", "Si", "Si", "Pt", "Pt", "Pt", "Pt", "Pt", "Pt", "Si", "Si", "Si", "Pt", "Pt", "Pt", "Pt", "Pt", "Pt", "Si", "Si", "Si"], "cartesian_positions_angstrom": [[-3.35, 2.312, -17.758], [-7.042, 0.968, -17.724], [-10.678, -0.339, -17.648], [-5.66, 3.418, -16.856], [-9.299, 2.07, -16.794], [-2.046, 4.657, -16.631], [-5.027, 1.048, -16.477], [-1.418, 2.178, -16.33], [-8.661, -0.357, -16.353], [-7.877, 4.77, -16.101], [-0.744, 7.202, -16.004], [-4.452, 5.927, -15.988], [-6.632, -0.178, -15.24], [-10.254, -1.69, -15.157], [-3.096, 0.976, -15.194], [-9.472, 3.535, -14.92], [-2.487, 6.235, -14.786], [-5.929, 4.051, -14.184], [-4.101, 2.254, -13.211], [-6.531, -1.104, -12.939], [-8.712, 2.728, -12.878], [-10.817, -1.274, -12.748], [-2.203, 6.109, -12.491], [-8.717, 0.122, -11.982], [-2.235, 3.504, -11.87], [-4.471, 0.046, -11.781], [0.034, 0.044, -11.715], [-8.659, 0.051, -9.317], [-6.511, 3.783, -9.59], [-2.209, 3.712, -9.242], [-4.383, 0.026, -9.179], [0.023, -0.015, -9.12], [-10.825, -1.202, -8.424], [-6.552, -1.398, -8.447], [-8.506, 2.577, -8.425], [-2.204, 6.247, -8.422], [-4.517, 2.601, -8.412], [-10.865, -1.255, -5.757], [-6.519, -1.255, -5.757], [-8.692, 2.509, -5.757], [-2.173, 6.273, -5.757], [-4.346, 2.509, -5.757], [-8.692, 0.0, -4.877], [-4.346, 0.0, -4.877], [-6.519, 3.764, -4.877], [0.0, 0.0, -4.877], [-2.173, 3.764, -4.877], [-8.692, 0.0, -2.212], [-4.346, 0.0, -2.212], [-6.519, 3.764, -2.212], [0.0, 0.0, -2.212], [-2.173, 3.764, -2.212], [-10.865, -1.255, -1.332], [-6.519, -1.255, -1.332], [-8.692, 2.509, -1.332], [-2.173, 6.273, -1.332], [-4.346, 2.509, -1.332], [-10.865, -1.255, 1.332], [-6.519, -1.255, 1.332], [-8.692, 2.509, 1.332], [-2.173, 6.273, 1.332], [-4.346, 2.509, 1.332], [-8.692, 0.0, 2.212], [-4.346, 0.0, 2.212], [-6.519, 3.764, 2.212], [0.0, 0.0, 2.212], [-2.173, 3.764, 2.212], [-8.692, 0.0, 4.877], [-4.346, 0.0, 4.877], [-6.519, 3.764, 4.877], [0.0, 0.0, 4.877], [-2.173, 3.764, 4.877], [-10.865, -1.255, 5.757], [-6.519, -1.255, 5.757], [-8.692, 2.509, 5.757], [-2.173, 6.273, 5.757], [-4.346, 2.509, 5.757], [-10.924, -1.271, 8.386], [-6.426, -1.377, 8.462], [-8.634, 2.486, 8.387], [-2.274, 6.254, 8.43], [-4.388, 2.489, 8.448], [-8.653, -0.098, 8.949], [-0.022, 7.423, 9.088], [-2.234, 3.739, 9.305], [-6.523, 3.665, 9.542], [-4.382, 0.058, 9.498], [-8.268, 0.397, 11.616], [-10.708, -3.394, 11.651], [-2.058, 4.148, 11.981], [-4.195, 0.043, 12.142], [-10.528, -0.84, 12.202], [-6.362, 3.613, 12.256], [-6.409, -1.307, 12.94], [-1.738, 6.648, 13.018], [-9.004, 2.905, 13.219], [-4.916, 1.806, 13.862], [-8.533, 0.21, 14.107], [-1.542, 3.119, 14.284], [-3.985, 4.417, 14.427], [0.021, 5.453, 14.985], [-6.953, 3.226, 15.014], [-6.595, 0.778, 15.297], [-2.932, 1.444, 15.08], [-10.284, -0.706, 15.429], [-5.936, -1.716, 15.722], [-9.518, -3.12, 15.647], [-2.339, -0.795, 15.692], [-1.027, 1.751, 16.598], [-4.578, 0.624, 16.583], [-8.218, -0.639, 16.68], [-0.265, 6.841, 16.905], [-7.588, 4.401, 16.987], [-3.982, 5.629, 17.021], [-6.89, 1.893, 17.465], [-10.562, 0.549, 17.545], [-3.302, 3.14, 17.298], [-1.968, 5.542, 18.297], [-5.571, 4.362, 18.304], [-9.189, 3.064, 18.32], [-1.364, 3.004, 18.716], [-4.841, 1.929, 18.698], [-8.536, 0.609, 18.774], [-4.268, -0.618, 19.099], [-7.886, -1.879, 19.114], [-0.686, 0.542, 19.062], [-10.188, -0.723, 20.042], [-2.924, 1.758, 20.098], [-6.503, 0.655, 20.01], [-9.529, -3.157, 20.387], [-2.281, -0.726, 20.419], [-5.897, -1.874, 20.414], [-1.648, 4.32, 20.829], [-5.234, 3.134, 20.858], [-8.858, 1.878, 20.854], [-7.517, 4.368, 21.691], [-0.281, 6.88, 21.662], [-3.903, 5.573, 21.702], [-6.834, 1.858, 22.19], [-10.508, 0.55, 22.137], [-3.277, 3.021, 22.191]]}}], "notes_on_the_results": {"notes": ["at electron barriers under 0.16 eV the Fermi level is inside r²SCAN's own conduction band, whose electrons may hold the barrier up", "the search could add or remove atoms at the chemical potentials given, as if from a reservoir, and the interface energy includes what that gained; had the two crystals been their only source, with pure elements left over, the same cells would give 1.34 J/m², or less if those elements reacted in turn", "the learned potential has this contact's own cell up to 4% from r²SCAN's, so its choice of cells, and the strain energy that the interface energy rests on, are less sure", "the calculated gap is 0.2 to 0.4 eV narrower than the measured one"]}, "run_times": ["structure search with the learned potential PET-MAD, 5 runs (141 to 219 atoms): 786 to 1,821 s each on 16 vCPUs (AMD EPYC).", "r²SCAN relaxation in our DFT code (208 atoms): 428 s on 60 vCPUs (Intel Xeon).", "r²SCAN single point in our DFT code (208 atoms): 740 s on 60 vCPUs (AMD EPYC).", "r²SCAN relaxation in our DFT code, 3 runs (141 to 178 atoms): 278 to 595 s each on 16 vCPUs (AMD EPYC).", "r²SCAN single point in our DFT code, 3 runs (141 to 178 atoms): 169 to 327 s each on 60 vCPUs (Intel Xeon)."]}